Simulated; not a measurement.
{"formula": "Ca3(BO3)2", "space_group": "R-3c", "property": "relaxed structure and formation energy", "method": {"name": "r²SCAN", "program": "dft", "known_error": "On oxides and halides in our tests, it missed measured formation enthalpies by 0.07 eV per atom and volumes by 1% on average. Its competing phases and elements may have used one too. Put on one zero, their energies agreed within 0.13 meV per atom in nine of ten, but about one magnetic run in fifty ended in another state."}, "notes": ["A learned potential took the relaxation's first steps, and DFT finished it. No distortion of lower symmetry was looked for, except any that an order of spins or orbitals brings, so the crystal may be unstable against one.", "The hull is built from a list of measured and predicted phases of these elements, in the same method. Most of those were relaxed by a learned potential and then loosely by DFT, which in a few left the potential's cell as it was.", "The formation energy is relative to fcc Ca, α-rhombohedral B and O₂ molecules.", "The gap in r²SCAN is typically 20 to 30% too narrow, by our tests."], "structure": {"cell": {"a": 8.624, "c": 11.773}, "sites": [["Ca", "18e", 0.3586, 0, 0.25], ["B", "12c", 0, 0, 0.1174], ["O", "36f", 0.0129, 0.1663, 0.385]], "relaxed_in": "r²SCAN", "before_relaxation": {"source": "a measured one from the Crystallography Open Database", "space_group": "R-3c", "cell": {"a": 8.638, "c": 11.849}, "sites": [["Ca", "18e", 0.3581, 0, 0.25], ["B", "12c", 0, 0, 0.1176], ["O", "36f", 0.013, 0.1662, 0.385]]}}, "values": {"formation_energy_eV_per_atom": -3.146, "energy_above_hull_meV_per_atom": 0, "cohesive_energy_eV_per_atom": 6.39, "band_gap_eV": 5.67, "gap_is_direct": false, "least_direct_gap_eV": 5.68, "density_g_per_cm3": 3.13, "volume_Å3_per_atom": 11.49, "magnetic_order": "none", "dimensions_of_bonding": 3, "is_polar": false, "nearest_neighbours_Å": {"B–O": 1.38, "Ca–O": 2.34}, "neighbours": {"Ca": "8 O (2 at 2.34, 4 at 2.43 and 2 at 2.72 Å)", "B": "3 O at 1.38 Å", "O": "1 B at 1.38 Å and 4 Ca (1 at 2.34, 2 at 2.43 and 1 at 2.72 Å)"}, "shortest_distances_of_other_pairs_Å": {"Ca–B": 2.8, "Ca–Ca": 3.4}, "lowest_mixture_of_other_formulas": [{"formula": "Ca2B2O5", "space_group": "P2_12_12_1", "share_of_atoms": 0.818, "formation_energy_eV_per_atom": -3.066, "structure_is_from": "the Materials Project"}, {"formula": "CaO", "space_group": "Fm-3m", "share_of_atoms": 0.182, "formation_energy_eV_per_atom": -3.219, "structure_is_from": "the Materials Project"}], "energy_above_that_mixture_meV_per_atom": -52}, "measured": ["Measured at an unlisted temperature: a = 8.638 Å and c = 11.849 Å (Vegas et al., Acta Crystallographica B, 1975; COD 9007607). The relaxed volume is 1.0% smaller. In the measured cell, the relaxed fractional coordinates put every atom within 0.01 Å of its measured place.", "Measured: density 3.1 g/cm³.", "Measured: density 3.11 g/cm³ (takedaite, calculated from cell, X-ray).", "Measured: formation enthalpy -3424.6 kJ/mol (298 K).", "Measured: formation enthalpy -3421.3 kJ/mol, or -3.2235 eV/atom (298 K).", "Measured: formation enthalpy -3429.1 kJ/mol (298 K).", "Measured: volume 11.59 Å³/atom (diffraction).", "Measured: volume 11.60 Å³/atom (diffraction)."], "notes_on_the_results": {"notes": ["Through its 8 O, Ca shares faces with 4 Ca, edges with 4 Ca and 2 B, and corners with 4 Ca and 4 B. Through its 3 O, B shares edges with 3 Ca, and corners with 6 Ca.", "Learned potentials relaxed some other structures of this formula and put them higher, and DFT didn't calculate them, so one may still be lower. The nearest is in space group Pnnm, and is estimated to lie about 25 meV per atom higher.", "The relaxed crystal is itself among the listed phases, one from the Materials Project, and the Materials Project or the COD lists a sample in its space group.", "No moments survive from a start with parallel spins.", "The band gap is indirect, from a point near k = (0, 0, 0.75) to Γ. The least direct gap lies at Γ. Here k is in the reciprocal axes of the conventional cell."]}, "run_times": {"relaxation_and_ground_state": ["r²SCAN single point, 2 runs (22 atoms): 9 s (175 k-points) and 18 s (50 k-points, spin-polarised) on 4 vCPUs.", "r²SCAN relaxation (22 atoms, 50 k-points, 5 steps): 9 s on 4 vCPUs (Intel Xeon 6975P-C).", "r²SCAN single point with band energies (22 atoms, 50 k-points, bands at 44 k-points): 7 s on 16 vCPUs (AMD EPYC).", "r²SCAN single point with band energies (22 atoms, 50 k-points, bands at 10 k-points): 8 s on 4 vCPUs (AMD EPYC).", "Together these used 4.8 vCPU-minutes."]}}